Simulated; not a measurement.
{"formula": "MgO", "space_group": "P3m1", "property": "Bader charges", "method": {"name": "r²SCAN, with Bader's analysis of the density", "program": "our DFT code", "known_error": "In our tests on over 100 crystals, our DFT code's and VASP's mean charges of an element differed by 0.01 e in the median, and by about 0.3 e at most, in perchlorates, where our DFT code's match a calculation with all the electrons."}, "notes": ["A Bader charge is not an oxidation state: in a salt it's usually smaller, and in an alloy it also counts how the atoms share the space.", "Our own script averages the atoms' charges, and gives any maximum of the density on a bond between two like atoms of a non-metal or metalloid to those atoms.", "The remaining notes are on the crystal's structure and ground state.", "The gap in r²SCAN is typically 20 to 30% too narrow, by our tests."], "values": {"mean_charges_e": {"Mg": 1.73, "O": -1.73}, "mean_basin_volumes_Å3": {"Mg": 5.1, "O": 18.6}}, "structure": {"cell": {"a": 3.256, "c": 15.486}, "sites": [["Mg", "1a", 0, 0, 0], ["Mg", "1a", 0, 0, 0.3318], ["Mg", "1a", 0, 0, 0.6656], ["Mg", "1b", "1/3", "2/3", 0.1662], ["Mg", "1b", "1/3", "2/3", 0.4974], ["Mg", "1c", "2/3", "1/3", 0.8318], ["O", "1a", 0, 0, 0.2043], ["O", "1a", 0, 0, 0.5368], ["O", "1a", 0, 0, 0.8712], ["O", "1b", "1/3", "2/3", 0.0387], ["O", "1b", "1/3", "2/3", 0.3699], ["O", "1c", "2/3", "1/3", 0.7043]], "relaxed_in": "r²SCAN", "starting_structure": "a calculated one from the Alexandria database"}, "ground_state": {"method": "r²SCAN", "program": "our DFT code", "energy_above_hull_meV_per_atom": 129, "magnetic_order": "none"}, "notes_on_the_results": {"notes": ["The remaining notes are on the crystal's structure and ground state.", "The crystal lies 129 meV per atom above another structure of this formula, a measured one (COD 9006768) in space group Fm-3m."]}, "run_times": {"this_property": ["Our DFT code, r²SCAN single point with Bader charges (12 atoms, 288 k-points): 14 s on 4 vCPUs (AMD EPYC)."]}}